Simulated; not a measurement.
{"formula": "TiTaB", "space_group": "Cmcm", "property": "Bader charges", "method": {"name": "r²SCAN, with Bader's analysis of the density", "program": "our DFT code", "known_error": "In our tests on over 100 crystals, our DFT code's and VASP's mean charges of an element differed by 0.01 e in the median, and by about 0.3 e at most, in perchlorates, where our DFT code's match a calculation with all the electrons."}, "notes": ["A Bader charge is not an oxidation state: in a salt it's usually smaller, and in an alloy it also counts how the atoms share the space.", "Our own script averages the atoms' charges, and gives any maximum of the density on a bond between two like atoms of a non-metal or metalloid to those atoms.", "Electrons between the atoms, as in an electride, count as an atom's unless the density has a maximum there.", "The values leave out spin–orbit coupling.", "The remaining notes are on the crystal's structure and ground state.", "r²SCAN can give a metal moments that are too large, or that the real one lacks, and can choose the wrong order."], "caution": "The crystal's structure or ground state is in some doubt; see the notes after the results.", "structure": {"cell": {"a": 3.272, "b": 15.566, "c": 3.133}, "sites": [["Ti", "4c", 0, 0.1963, 0.25], ["Ta", "4c", 0, 0.4168, 0.25], ["B", "4c", 0, 0.0324, 0.25]], "relaxed_in": "r²SCAN", "starting_structure": "a calculated one from the Alexandria database"}, "values": {"mean_charges_e": {"Ti": 0.75, "Ta": 0.42, "B": -1.17}, "mean_basin_volumes_Å3": {"Ti": 13.1, "Ta": 17.0, "B": 9.8}}, "ground_state": {"method": "r²SCAN", "program": "our DFT code", "energy_above_hull_meV_per_atom": 67, "magnetic_order": "ferromagnetic", "kind_of_order_is_decided_in_this_method": false}, "notes_on_the_results": {"notes": ["The remaining notes are on the crystal's structure and ground state.", "The magnetic order is undecided, since the lowest states are too close to rank with confidence."]}, "run_times": {"this_property": ["Our DFT code, r²SCAN single point with Bader charges (6 atoms, 1,152 k-points, spin-polarised): 84 s on 4 vCPUs (Intel Xeon)."]}}